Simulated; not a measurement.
{"material": "amorphous SiO₂/largely crystalline HfO₂ with an oxide layer of 75% Po and 25% Dy", "family": "dipole layers between amorphous silica and largely crystalline hafnia", "design": {"dopant": "Dy", "codopant": "Po", "share": 75}, "added_cations_1e14_per_cm2": {"Dy": 1.81, "Po": 5.44}, "method": "Learned potentials made this structure. NEP89 quenched the two films, and PET-MAD relaxed them, and then, with every mass set to 25 u, melted the middle of the stack at 5000 K, held it at 3200 K for 4.5 ps, cooled it to 1400 K in 9 ps and then to 100 K, and relaxed it. r²SCAN in our DFT code at 500 eV (PAW, Γ point, dipole correction) then relaxed it for up to 12 steps, towards 0.12 eV/Å. Atoms tagged 0 stayed where the potentials put them, and those tagged 2 moved as one body. The undoped stacks' and crystalline oxides' values were calculated beforehand in our DFT code, with the same PAW files. A threshold shift is the vacuum step of a blank, which is the same stack with a layer of HfO₂, less this stack's. The learned potential is poor for open 4f shells, so it melted Y in place of Dy, and only the DFT relaxation tells the two apart. There Dy is trivalent, with its 4f electrons held in the core, so their levels are left out of the gap.", "check_against_measurements": "This method missed its check: for six elements, differences between mean shifts were 0.32 V off, where 0.25 was allowed and predicting no change gives 0.44. That supports a large change's direction, and not its size. The other quantities are unchecked. Measured with Dy alone, in other stacks: about −0.25 V from a 1 nm cap, of which an unknown share reached the interface (Van Elshocht et al., Journal of Vacuum Science and Technology B 27, 209, 2009). No measured shift was compared for Po.", "limits": "There is no silicon channel, gate metal or fixed charge, and the layer was put at the interface by hand. The potentials have no explicit long-range electrostatics. PET-MAD's energies favour large dipoles more than r²SCAN's do, so it probably exaggerates differences between layers. The slab's free faces can set its gap. The melt's height is fixed by an assumed volume for each oxide, which the added thickness mostly repeats.", "note": "This is one small glass. Its step scatters from glass to glass by 0.6 to 1.2 V, depending on the layer, so only the mean of many is a prediction. A state's shares are as our DFT code divides it among the atoms, and another division would give other shares.", "caution": "Some of these results are doubtful; see the notes after them.", "zero_of_the_shifts": "The blank only adds HfO₂ to HfO₂, which should shift nothing, yet its vacuum step lies 0.26 ± 0.05 V from that of the stack with no layer, for an unknown cause. So the zero of these shifts is unsure by about that much, and those from the blank were mostly more negative than the measured ones.", "threshold_shift_of_all_cells_V": {"mean": -0.756, "standard_error": 0.068, "cells": 127, "mean_from_the_stack_with_no_layer": -0.495}, "r2SCAN": {"vacuum_step_hafnia_less_silica_eV": -1.555, "slab_gap_eV": 3.611, "highest_filled_state_shares": {"O": 0.87, "Si": 0.01, "Hf": 0.01, "Po": 0.1, "Dy": 0.0}, "lowest_empty_state_shares": {"O": 0.47, "Si": 0.0, "Hf": 0.04, "Po": 0.48, "Dy": 0.02}, "threshold_shift_V": 0.528, "largest_force_left_eV_per_angstrom": 0.12, "dopants": {"Dy": {"effective_coordination_number": 4.36, "oxygen_bond_angstrom": 2.195, "share_of_its_oxygens_on_Si": 0.4, "share_of_its_oxygens_on_Hf": 0.1}, "Po": {"effective_coordination_number": 3.81, "oxygen_bond_angstrom": 2.09, "share_of_its_oxygens_on_Si": 0.11, "share_of_its_oxygens_on_Hf": 0.53}}, "Si_O_Si_bridges": 45, "oxygens_on_one_Si": 6, "O_O_bonds": 0}, "structure_from_the_learned_potentials": {"cell_angstrom": [10.5, 10.5, 30.0], "elements": "O Si O Si O O O O O O Si O Si O O O O Si O Si O O O Si O O Si O O O O Si Si Si O O Si O Si O O O O O O O Si Si Si O Si O Si Si O Si O O O O Si O Si Si O O O O O O Si O O Hf O O O O O O O Hf O O Hf O O Hf Hf Hf Hf O O O O O Hf O O O O O Hf O Hf Hf Hf O Hf O Hf Hf O O O Hf O Hf Hf O O O O Hf O O O O O O Hf O O Hf O O Hf O O Hf Hf O O O O Po Po O O O O O Po O O Po Po O O O Dy O Po O O O Dy", "tags": "10001100010110110101101110011001111100011100111000100111100001000000010011211212221112221112221121211221212112211211211221221222211222112112221111111111111111111111111", "positions_angstrom": [[0.948, 3.169, 10.507], [8.499, 0.38, 6.649], [6.005, 5.307, 8.241], [9.253, 5.872, 7.184], [7.769, 10.409, 11.744], [6.906, 4.022, 10.205], [2.183, 1.842, 8.429], [8.112, 10.235, 8.092], [0.698, 2.908, 6.509], [6.42, 9.155, 9.848], [9.8, 2.844, 7.356], [0.923, 6.181, 10.074], [0.984, 1.858, 9.551], [5.594, 0.103, 7.622], [2.859, 3.343, 12.172], [4.746, 6.35, 16.58], [1.512, 9.627, 8.098], [6.67, 9.142, 11.486], [10.091, 1.973, 8.693], [9.854, 6.564, 9.879], [4.388, 3.956, 10.024], [7.318, 10.379, 5.637], [6.791, 1.236, 9.74], [3.904, 4.407, 11.517], [0.826, 5.911, 15.661], [7.854, 5.862, 6.351], [1.434, 7.113, 6.334], [0.014, 9.753, 12.565], [2.746, 8.137, 10.05], [1.994, 0.681, 6.069], [9.397, 4.352, 7.722], [10.41, 8.168, 12.225], [1.182, 0.349, 12.135], [1.217, 3.228, 12.122], [9.491, 7.36, 13.279], [7.26, 7.704, 11.965], [5.011, 2.874, 6.434], [5.503, 6.865, 6.133], [4.252, 7.87, 6.141], [9.209, 5.172, 10.396], [1.414, 7.58, 12.231], [1.114, 0.549, 10.502], [9.069, 6.907, 8.447], [4.816, 9.271, 5.425], [9.709, 7.92, 10.763], [3.211, 5.86, 11.354], [8.155, 4.284, 11.172], [2.5, 8.381, 8.49], [2.096, 2.129, 6.825], [8.59, 2.023, 6.626], [2.1, 6.911, 10.927], [5.71, 4.23, 5.853], [5.738, 3.947, 9.117], [7.95, 6.807, 13.119], [8.356, 2.664, 11.589], [7.266, 1.401, 11.284], [0.484, 4.309, 13.023], [1.685, 7.072, 7.954], [0.053, 6.23, 6.216], [9.991, 10.393, 6.343], [1.025, 9.971, 6.568], [5.086, 4.599, 12.589], [6.66, 10.376, 8.804], [6.28, 5.552, 6.64], [3.852, 8.416, 7.608], [5.303, 1.534, 5.552], [3.381, 3.003, 6.4], [5.571, 2.79, 7.978], [1.128, 8.597, 5.74], [0.724, 1.791, 12.738], [5.718, 0.02, 5.999], [2.946, 6.941, 5.649], [1.03, 5.313, 20.946], [8.014, 9.412, 18.676], [6.34, 9.253, 22.755], [8.117, 4.982, 17.0], [1.06, 0.02, 20.935], [6.337, 4.006, 22.756], [10.277, 1.605, 15.48], [8.09, 3.68, 24.567], [8.089, 8.931, 24.568], [4.587, 5.12, 23.05], [4.615, 5.302, 20.952], [1.195, 2.524, 20.644], [9.918, 1.366, 20.459], [9.838, 9.254, 22.751], [1.096, 1.238, 24.515], [8.088, 10.369, 23.041], [1.051, 3.971, 19.256], [2.847, 1.247, 20.325], [8.104, 4.474, 18.93], [9.841, 1.279, 22.56], [4.59, 1.238, 24.514], [2.836, 4.007, 22.757], [2.206, 2.988, 15.481], [9.673, 8.178, 19.133], [4.59, 10.368, 23.042], [7.336, 8.393, 20.243], [1.087, 3.678, 24.575], [7.474, 1.736, 14.921], [4.56, 0.133, 20.948], [6.339, 6.53, 22.565], [2.838, 7.784, 24.146], [6.654, 3.051, 19.299], [2.838, 2.531, 24.142], [4.706, 4.115, 19.136], [9.839, 2.533, 24.143], [4.451, 2.559, 20.363], [1.007, 9.298, 19.157], [1.084, 8.931, 24.569], [1.088, 5.118, 23.049], [9.993, 6.68, 20.445], [0.407, 3.231, 17.409], [2.841, 1.284, 22.554], [8.072, 0.509, 20.841], [2.919, 6.581, 20.461], [4.584, 3.678, 24.57], [6.154, 6.889, 20.451], [6.754, 6.391, 16.46], [9.842, 4.003, 22.756], [8.082, 1.241, 24.512], [6.051, 4.746, 15.179], [1.095, 6.49, 24.518], [1.087, 10.37, 23.041], [1.301, 7.821, 20.518], [2.843, 6.534, 22.562], [2.837, 9.258, 22.76], [9.838, 6.53, 22.565], [8.09, 6.49, 24.52], [2.823, 5.14, 19.038], [6.15, 1.281, 20.377], [6.337, 1.28, 22.556], [4.59, 8.928, 24.568], [6.34, 7.782, 24.147], [6.384, 0.229, 18.689], [10.093, 5.502, 18.819], [9.839, 7.786, 24.144], [6.242, 5.613, 18.846], [7.476, 7.965, 17.436], [6.337, 2.533, 24.14], [8.091, 5.12, 23.047], [4.589, 6.487, 24.524], [9.43, 3.106, 19.647], [7.978, 0.033, 16.726], [10.349, 9.207, 15.858], [10.343, 7.279, 16.746], [6.44, 3.356, 13.65], [7.917, 5.219, 12.54], [2.594, 2.591, 18.579], [5.945, 1.744, 12.194], [5.176, 10.379, 15.53], [4.416, 7.753, 20.084], [6.192, 1.219, 16.542], [7.389, 6.925, 14.61], [8.152, 5.604, 20.75], [4.043, 4.669, 15.609], [9.08, 0.096, 14.961], [4.836, 2.534, 14.593], [2.574, 10.467, 12.76], [2.525, 0.012, 18.767], [4.487, 0.443, 13.458], [5.37, 9.438, 12.321], [1.635, 1.67, 16.91], [9.942, 0.159, 18.819], [1.475, 7.958, 17.677], [4.626, 3.609, 17.205], [0.202, 3.941, 15.122]]}, "structure_after_r2SCAN": {"cell_angstrom": [10.5, 10.5, 30.0], "elements": "O Si O Si O O O O O O Si O Si O O O O Si O Si O O O Si O O Si O O O O Si Si Si O O Si O Si O O O O O O O Si Si Si O Si O Si Si O Si O O O O Si O Si Si O O O O O O Si O O Hf O O O O O O O Hf O O Hf O O Hf Hf Hf Hf O O O O O Hf O O O O O Hf O Hf Hf Hf O Hf O Hf Hf O O O Hf O Hf Hf O O O O Hf O O O O O O Hf O O Hf O O Hf O O Hf Hf O O O O Po Po O O O O O Po O O Po Po O O O Dy O Po O O O Dy", "tags": "10001100010110110101101110011001111100011100111000100111100001000000010011211212221112221112221121211221212112211211211221221222211222112112221111111111111111111111111", "positions_angstrom": [[0.952, 3.191, 10.46], [8.499, 0.38, 6.649], [6.005, 5.307, 8.241], [9.253, 5.872, 7.184], [7.644, 10.391, 11.8], [6.885, 3.988, 10.221], [2.183, 1.842, 8.429], [8.112, 10.235, 8.092], [0.698, 2.908, 6.509], [6.37, 9.16, 9.844], [9.8, 2.844, 7.356], [0.86, 6.209, 10.08], [0.978, 1.856, 9.538], [5.594, 0.103, 7.622], [2.828, 3.387, 12.145], [4.158, 6.328, 16.273], [1.512, 9.627, 8.098], [6.566, 9.12, 11.483], [10.091, 1.973, 8.693], [9.788, 6.556, 9.9], [4.359, 4.006, 9.984], [7.318, 10.379, 5.637], [6.805, 1.226, 9.748], [3.867, 4.453, 11.47], [0.114, 5.511, 15.815], [7.854, 5.862, 6.351], [1.434, 7.113, 6.334], [-0.125, 9.782, 12.581], [2.693, 8.153, 10.066], [1.994, 0.681, 6.069], [9.397, 4.352, 7.722], [10.277, 8.19, 12.253], [1.042, 0.381, 12.158], [1.195, 3.277, 12.064], [9.315, 7.439, 13.336], [7.136, 7.659, 11.936], [5.011, 2.874, 6.434], [5.503, 6.865, 6.133], [4.252, 7.87, 6.141], [9.145, 5.162, 10.425], [1.283, 7.593, 12.244], [1.03, 0.571, 10.525], [9.069, 6.907, 8.447], [4.816, 9.271, 5.425], [9.592, 7.898, 10.798], [3.139, 5.896, 11.371], [8.105, 4.265, 11.22], [2.5, 8.381, 8.49], [2.096, 2.129, 6.825], [8.59, 2.023, 6.626], [2.019, 6.946, 10.947], [5.71, 4.23, 5.853], [5.738, 3.947, 9.117], [7.806, 6.787, 13.12], [8.267, 2.65, 11.682], [7.175, 1.39, 11.313], [0.429, 4.369, 12.928], [1.685, 7.072, 7.954], [0.053, 6.23, 6.216], [9.991, 10.393, 6.343], [1.025, 9.971, 6.568], [5.077, 4.619, 12.513], [6.66, 10.376, 8.804], [6.28, 5.552, 6.64], [3.852, 8.416, 7.608], [5.303, 1.534, 5.552], [3.381, 3.003, 6.4], [5.571, 2.79, 7.978], [1.128, 8.597, 5.74], [0.644, 1.868, 12.733], [5.718, 0.02, 5.999], [2.946, 6.941, 5.649], [0.197, 5.191, 20.886], [7.231, 9.325, 18.669], [5.491, 9.161, 22.71], [7.388, 5.004, 17.094], [0.242, -0.078, 20.88], [5.489, 3.914, 22.712], [9.861, 1.348, 15.344], [7.242, 3.588, 24.523], [7.241, 8.84, 24.523], [3.739, 5.029, 23.005], [3.72, 5.209, 20.898], [0.398, 2.41, 20.526], [9.099, 1.283, 20.421], [8.99, 9.162, 22.707], [0.248, 1.146, 24.47], [7.24, 10.277, 22.997], [0.273, 3.838, 19.144], [2.059, 1.133, 20.302], [7.232, 4.372, 18.95], [8.993, 1.188, 22.516], [3.742, 1.146, 24.47], [1.988, 3.915, 22.712], [1.782, 2.905, 15.446], [8.849, 8.021, 19.092], [3.742, 10.276, 22.998], [6.456, 8.274, 20.168], [0.238, 3.586, 24.53], [6.922, 1.399, 14.761], [3.732, 0.009, 20.874], [5.49, 6.438, 22.52], [1.99, 7.692, 24.102], [5.834, 2.923, 19.269], [1.99, 2.439, 24.097], [3.834, 3.962, 19.106], [8.991, 2.442, 24.098], [3.668, 2.463, 20.437], [0.146, 9.174, 19.112], [0.236, 8.839, 24.524], [0.24, 5.027, 23.005], [9.187, 6.571, 20.442], [-0.177, 2.946, 17.331], [1.993, 1.192, 22.51], [7.24, 0.408, 20.81], [2.028, 6.502, 20.373], [3.736, 3.586, 24.526], [5.253, 6.786, 20.409], [6.157, 6.389, 16.308], [8.994, 3.911, 22.711], [7.233, 1.149, 24.467], [5.662, 4.614, 15.183], [0.246, 6.399, 24.474], [0.239, 10.278, 22.997], [0.415, 7.764, 20.599], [1.995, 6.442, 22.518], [1.989, 9.167, 22.715], [8.99, 6.438, 22.52], [7.242, 6.398, 24.476], [1.998, 5.02, 18.967], [5.334, 1.17, 20.339], [5.489, 1.189, 22.511], [3.742, 8.836, 24.523], [5.491, 7.69, 24.102], [5.61, 0.193, 18.59], [9.369, 5.42, 18.74], [8.991, 7.694, 24.099], [5.368, 5.492, 18.853], [6.752, 7.96, 17.33], [5.488, 2.441, 24.095], [7.242, 5.028, 23.003], [3.741, 6.396, 24.48], [8.639, 3.017, 19.541], [7.422, 0.024, 16.8], [9.812, 9.13, 16.394], [9.708, 6.876, 16.941], [6.211, 3.288, 13.667], [7.869, 5.185, 12.594], [2.039, 2.499, 18.574], [5.812, 1.766, 12.134], [4.539, 10.446, 15.645], [3.533, 7.669, 20.048], [5.71, 1.226, 16.527], [7.131, 6.862, 14.57], [7.346, 5.491, 20.713], [3.614, 4.532, 15.43], [8.648, -0.22, 15.157], [4.498, 2.524, 14.434], [2.426, 10.467, 12.777], [1.621, -0.048, 18.683], [4.343, 0.403, 13.455], [5.265, 9.395, 12.325], [1.213, 1.543, 16.855], [9.082, 0.024, 18.872], [0.803, 7.521, 17.989], [4.004, 3.554, 17.117], [-0.168, 3.623, 14.853]]}, "notes_on_the_results": {"known_limit": "Where our DFT code holds a lanthanide's 4f shell in the core, it uses pslibrary's PAW files with an added f projector. That projector was set by agreement with VASP, so a repeat in VASP isn't wholly independent. "}, "run_times": ["melt and quench of 2 cells with the learned potential PET-MAD, 64 runs (167 atoms): 2,096 to 4,806 s each on 4 vCPUs (AMD EPYC, Intel Xeon).", "r²SCAN relaxation in our DFT code, 128 runs (167 atoms): 538 to 2,374 s each on 16 vCPUs (AMD EPYC, Intel Xeon).", "HSE06 single point in our DFT code, 4 runs (167 atoms): 766 to 1,958 s each on 16 vCPUs (AMD EPYC, Intel Xeon)."]}